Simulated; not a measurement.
{"formula": "HfSnS3", "space_group": "Pnma", "property": "point defect", "of": {"defect": "Hf vacancy"}, "method": {"name": "r²SCAN+rVV10 supercell at one k-point, searched from several starting structures in PBEsol, corrected for its size, and set against HSE06's band edges", "program": "VASP 6.6.1, with our DFT code for the band edges and the permittivity, and pydefect 0.10.1 for the correction", "known_error": "This sort of defect wasn't checked systematically, but donors' levels deeper than 0.1 eV were 0.4 eV from measured ones on average, and anion vacancies' 0.6 eV, and localised holes were up to 0.8 eV too deep; formation energies were 0.5 eV off for Schottky and Frenkel pairs, nearly all in halides, and a like calculation of neutral oxygen vacancies was 0.8 eV off."}, "notes": ["Charges from +2 to −4 were calculated, in a supercell of 60 atoms whose images lie 9.9 Å apart. There, at one mean-value k-point, away from Γ, VASP relaxed 45 defect structures with PBEsol, and then, with r²SCAN+rVV10, the best at each charge that the defect held. A relaxation stops, often at its first step in the second functional, once it is predicted to gain under 4 meV more in the first or 8 meV in the second, and that gain is counted. One that runs out of steps may have up to 50 meV left. The size correction (after Kumagai and Oba) uses a static permittivity of 15 to 28 by axis.", "At a charge of −2 or above, the vacancy's holes can bond the anions around it in many ways. So further starting structures brought those anions together, or moved one towards the empty site. The most promising new structures, if any, were also relaxed in r²SCAN+rVV10, and count where it finds them clearly lower. A still lower one isn't ruled out.", "The remaining notes are on the crystal's structure and ground state.", "The gap in r²SCAN+rVV10 is typically 20 to 30% too narrow, by our tests."], "caution": "Some of these results are doubtful; see the notes after them.", "structure": {"cell": {"a": 9.232, "b": 3.694, "c": 13.888}, "sites": [["Hf", "4c", 0.1604, 0.25, 0.0498], ["Sn", "4c", 0.0439, 0.25, 0.6712], ["S", "4c", 0.0142, 0.25, 0.8933], ["S", "4c", 0.1723, 0.25, 0.4942], ["S", "4c", 0.2691, 0.25, 0.2158]], "relaxed_in": "r²SCAN+rVV10", "starting_structure": "a measured one from the Crystallography Open Database"}, "values": {"host_band_gap_eV": 1.67, "stable_charges": [0, -2, -3, -4], "further_charges_may_be_stable": true, "transition_levels": [{"charges": "0/-2", "above_valence_band_eV": 0.49, "below_conduction_band_eV": 1.18}, {"charges": "-2/-3", "above_valence_band_eV": 0.91, "below_conduction_band_eV": 0.76}, {"charges": "-3/-4", "above_valence_band_eV": 0.96, "below_conduction_band_eV": 0.71, "kind": "hole localised at the defect"}], "formation_energy_with_fermi_level_at_valence_band_top_eV": {"+2": 3.26, "+1": 3.38, "0": 3.12, "-1": 3.95, "-2": 4.1, "-3": 5.01, "-4": 5.96}, "formation_energy_with_fermi_level_in_mid_gap_eV": 2.43, "growth_for_these_energies": {"favours_the_defect": "most", "chemical_potentials_from_elements_at_0_K_eV": {"Hf": -4.5}, "in_equilibrium_with": ["solid HfS₂ from the Materials Project", "solid SnS₂ from the Materials Project"]}, "opposite_growth": {"chemical_potentials_from_elements_at_0_K_eV": {"Hf": -3.21}, "in_equilibrium_with": ["elemental Sn", "solid HfS₂ from the Materials Project"], "adds_to_formation_energy_eV": 1.28}, "unpaired_electrons": {"0": 0, "-2": 0, "-3": 1, "-4": 0}, "capture_of_a_carrier": {"charge_before": 0, "captures": "electron", "zero_phonon_line_eV": 0.84, "relaxation_energy_eV": 1.22, "mean_phonon_energy_meV": null, "huang_rhys_factor": null, "classical_barrier_to_nonradiative_capture_eV": null, "emission_peak_if_radiative_eV": null, "emission_width_at_300_K_eV": null}}, "ground_state": {"method": "r²SCAN+rVV10", "program": "our DFT code", "energy_above_hull_meV_per_atom": 0, "magnetic_order": "none"}, "notes_on_the_results": {"notes": ["Aligned by the mean electrostatic potential, HSE06's valence-band top lies 0.20 eV below r²SCAN+rVV10's, and its conduction-band bottom 0.21 eV above r²SCAN+rVV10's, whose gap is 1.26 eV with the supercell's settings. These values leave out spin–orbit coupling, which hardly changes the ground state's gap. Unless it is said below, a deep level stays put while those edges move, so its depth changes by that edge's shift.", "The level (0/−2) takes more than one electron at once (negative U), and there the charge −1 lies 0.34 eV higher. At the level (−3/−4) the hole is localised on and around one Sn (one with 3 S neighbours). Its energy is taken from the orbital that it empties, in the distorted cell with that orbital filled, since r²SCAN would spread it out, and moves with the valence-band top from r²SCAN to HSE06. In our tests holes that spread this far over their neighbours came out 0.2 to 0.3 eV too deep in a cell of the usual size. No positive state was found to be stable in the gap (though the crossing (+2/0) lies only 0.07 eV inside the valence band).", "At a charge of −4, its 6 nearest S (at first 2.51 to 2.58 Å away) move by up to 0.2 Å outwards. At a charge of −2, one S atom nearby moves 1.0 Å towards the site, and then has 1 S at 2.10 Å, while one other S atom moves 0.5 Å. At a charge of 0, one S atom nearby moves 1.8 Å towards the site, and then has 2 S at 2.07 to 2.10 Å. At a charge of −3 the defect has the localised hole. 28% of its orbital is on one Sn, with 30% in all on two S nearby. The Sn's 3 bonds to S, of 2.49 to 2.67 Å, shorten by between 0.06 and 0.17 Å. The Sn moves 0.24 Å relative to those neighbours.", "At a charge of +2 it or the atoms near it can rearrange, but the best such structure that was found misses being stable by 0.13 eV where it comes nearest: one S atom nearby moves 2.2 Å, into the empty site, and then has 2 S at 2.11 Å.", "At a charge of 0 the defect can capture an electron from the conduction-band bottom, which frees 0.84 eV. The atoms then rearrange, by 13.8 amu^½ Å in mass-weighted distance, and give 1.22 eV to phonons, which is more than that, so it gives off no light. Of that relaxation, 0.05 eV is the correction for the cell's size, mostly for the ions' polarisation beyond it. The motion and its forces are only those within the cell. An atom moves by 1.5 Å or more, so that distance is too long if a like site lies nearer. By the forces that set off that motion, the phonons' mean energy is 9 meV, and so the Huang–Rhys factor is 143. The two states' parabolas cross 0.03 eV up, which is the classical barrier to capture without light. Any error in HSE06's gap passes into these energies. This capture is at the level (0/−1), 0.83 eV above the valence-band top and 0.84 eV below the conduction-band bottom. That isn't among the levels above, since the state at a charge of −1 misses being stable by 0.34 eV where it comes nearest. In that state, with one unpaired electron and 68% of the atoms' spin on one Sn and two S, one S atom nearby moves 1.1 Å towards the site, and then has 1 S at 2.10 Å. One pair of parabolas doesn't describe so long a move, so the phonons' energy, the Huang–Rhys factor and the barrier can't be trusted. In our tests in GaN, this method's emission peaks were 0.15 to 0.9 eV too low.", "With the Fermi level at the valence-band top, Sn on Hf's site and a distant vacancy of Sn together cost 1.0 eV less, so there this vacancy may turn into such a pair.", "With the Fermi level less than 0.18 eV below the conduction-band bottom its energy is below zero, so it would form until it had pushed the Fermi level back.", "At a charge of +1, where it isn't stable, the last carriers may be the band's own, which only so small a cell holds near the defect. The size correction reaches 1.7 eV, so the energy at a charge of −4 is less sure. The charge −3 is stable by only 0.03 eV, which is within this method's error, so it may not be stable at all. Only the nearest neighbours are listed, so longer bonds may be left out."]}, "run_times": {"this_property": ["Our DFT code, r²SCAN single point, 2 runs (20 atoms): 7 s (20 k-points) and 30 s (84 k-points) on 4 vCPUs (AMD EPYC).", "Our DFT code, r²SCAN single point with band energies, 2 runs (20 atoms, 20 k-points): 11 s (bands at 20 k-points) and 14 s (bands at 92 k-points) on 16 vCPUs (AMD EPYC).", "Our DFT code, HSE06 single point with band energies (20 atoms, 32 k-points, bands at 4 k-points): 3.8 min on 32 vCPUs (AMD EPYC).", "Our DFT code, r²SCAN single point with band energies (20 atoms, 48 k-points, bands at 4 k-points): 32 s on 4 vCPUs (AMD EPYC).", "Our DFT code, r²SCAN DFPT Γ-point phonons, permittivity and Born charges with their ground state (20 atoms, 60 k-points, further k-points of its own for the field's response): 3.5 min on 16 vCPUs (AMD EPYC).", "pydefect, finite-size charge corrections, 51 runs: 2 to 6 s each on 4 vCPUs, summing to 2.3 min.", "Its runs, timed or not, include those on the perfect crystal, and any on an element, but not those behind its hull of competing phases."]}}